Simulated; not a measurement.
{"formula": "AgAuZn2", "space_group": "Fm-3m", "property": "surface energy and work function", "of": {"face": "(1 0 0)", "termination": "half a plane of Zn, with AgAu at 1.57 Å beneath it as cut"}, "method": {"name": "r²SCAN on a slab", "program": "dft", "known_error": "In our r²SCAN tests, work functions were 0.2 eV too low on average and up to 0.7 (37 faces of 16 crystals), and five elements' mean surface energies within 21% of measurement; compounds' are untested."}, "notes": ["The surface stress is rough: in our test on one face of a metal, it went from 0.8 to 1.9 N/m with the mesh and the thickness.", "The cut leaves half of one plane on each side, and a face that ends in a whole plane can have very different values.", "The cut breaks 20.3 Ag–Zn (2.72 Å), 20.3 Au–Zn (2.72 Å), 20.3 Zn–Zn (3.14 Å) and 10.1 Ag–Au (3.14 Å) bonds per nm², for the two new faces together.", "The slab is bare and stoichiometric. A learned potential (PET-OMat) chose its cut and starting positions, from which r²SCAN relaxed it. A reconstruction may have been missed, and no other thickness was tried.", "The values leave out spin–orbit coupling."], "caution": "Some of these results are doubtful; see the notes after them.", "values": {"surface_energy_J_per_m2": 1.0, "work_function_eV": 4.26, "tensile_surface_stress_averaged_over_directions_N_per_m": 1.1, "outer_atoms_move_out_from_slab_middle_A": {"Zn": {"least": -0.67, "greatest": -0.39}}}, "structure": {"cell": {"a": 6.283}, "sites": [["Ag", "4a", 0, 0, 0], ["Au", "4b", 0.5, 0.5, 0.5], ["Zn", "8c", 0.25, 0.25, 0.25]], "relaxed_in": "r²SCAN", "starting_structure": "a measured one from the Crystallography Open Database", "slab": {"atoms": 40, "thickness_A": 15.7, "surface_cell": {"a": 4.44, "b": 8.89, "gamma": 90.0}}}, "ground_state": {"method": "r²SCAN", "program": "dft", "energy_above_hull_meV_per_atom": 0, "magnetic_order": "none"}, "notes_on_the_results": {"notes": ["Relaxing moves Ag atoms by up to 1.9 Å, so the values are of a face that has rearranged, and may no longer end as it was cut.", "The remaining notes are on the crystal's structure and ground state.", "Learned potentials relaxed some other structures of this formula and put them higher, and DFT didn't calculate them, so one may still be lower."]}, "run_times": {"this_property": ["The learned potential PET-OMat, first guess at the structure, which DFT may not use (4 atoms): 8 s on 4 vCPUs (AMD EPYC).", "The learned potential PET-OMat, screening and relaxations of candidate slabs, 3 runs (at most 112 atoms): from 43 s (1 face) to 4.1 min (8 faces) on 16 vCPUs (AMD EPYC), summing to 5.5 min.", "r²SCAN relaxation in a fixed cell, 4 runs (cell with vacuum): from 26 s (16 atoms, 81 k-points, 8 steps) to 67 s (32 atoms, 45 k-points, 9 steps) on 16 vCPUs (AMD EPYC), summing to 3.0 min.", "r²SCAN single point, 6 runs: from 14 s (16 atoms, 169 k-points, cell with vacuum) to 67 s (32 atoms, 104 k-points, cell with vacuum) on 16 vCPUs (AMD EPYC), summing to 4.0 min.", "r²SCAN single point, 2 runs (4 atoms): 38 s (3,042 k-points) and 52 s (3,510 k-points) on 4 vCPUs (AMD EPYC).", "Together these used 3.5 vCPU-hours.", "These runs were for 4 cuts of its faces together."]}}